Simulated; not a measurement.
{"formula": "Bi2MgNiO6", "space_group": "P2_1/c", "property": "electric field gradients and quadrupole couplings", "method": {"name": "r²SCAN+U (U = 2.4 eV on Ni)", "program": "our DFT code", "known_error": "In our tests on 74 crystals, none a known magnet or with a U, 83 quadrupole couplings lay typically 10% from the measured ones, but small ones can be far off, and in four salts with nearly degenerate d orbitals Fe's Mössbauer splittings were mostly 1.6 to 3 times too large."}, "notes": ["The gradients are for atoms at rest. Vzz is the tensor's principal value of largest size. A coupling is the size of eQVzz/h, for the isotope's tabulated quadrupole moment Q (Stone, IAEA, INDC(NDS)-0833, 2021, and for Bi arXiv:2503.19488). A site's number counts its element's sites in the structure's order. The gradients are calculated with harder PAW data than usual, which can change the gradients at elements other than Bi by about a tenth.", "Spin–orbit coupling is left out, which can move the gradients at and beside Bi. In our tests it moved some heavy elements' by next to nothing, and Bi's in Bi₂Se₃ by over half.", "The gradient at Ni is less sure than the known error says. In our repeats of gradients over 0.3 × 10²¹ V/m² that passed our other checks, our DFT code's and VASP's sizes differed by over a quarter at 17 of 48 sites of Ni and 12 of 44 of Ir, against 4% of all others.", "The gradients are those of the magnetic state, whose order, uneven filling of the orbitals or slight distortion can give a site a gradient or an asymmetry that the structure's symmetry forbids. Where it makes a site's atoms differ, the largest is given. An NQR line leaves out the hyperfine field of that order, which would split it.", "The remaining notes are on the crystal's structure and ground state.", "r²SCAN+U can choose the wrong magnetic order, or give one to a crystal that really has none."], "caution": "Some of these results are doubtful; see the notes after them.", "values": {"sites": {"Bi": {"Vzz_1e21_V_per_m2": -17.5, "asymmetry": 0.37, "Vzz_axis": "at 30° to its shortest bond (to O)", "isotope": "209Bi", "quadrupole_coupling_size_MHz": 179, "highest_NQR_line_MHz": 29.5}, "Mg": {"Vzz_1e21_V_per_m2": 0.78, "asymmetry": 0.63, "isotope": "25Mg", "quadrupole_coupling_size_MHz": 3.75, "highest_NQR_line_MHz": 1.06}, "Ni": {"Vzz_1e21_V_per_m2": 1.63, "asymmetry": 0.31, "isotope": "61Ni", "quadrupole_coupling_size_MHz": 6.4, "highest_NQR_line_MHz": 3.25}, "O1": {"Vzz_1e21_V_per_m2": 4.62, "asymmetry": 0.2, "isotope": "17O", "quadrupole_coupling_size_MHz": 2.86, "highest_NQR_line_MHz": 0.851}, "O2": {"Vzz_1e21_V_per_m2": 7.43, "asymmetry": 0.45, "isotope": "17O", "quadrupole_coupling_size_MHz": 4.6, "highest_NQR_line_MHz": 1.33}, "O3": {"Vzz_1e21_V_per_m2": 9.49, "asymmetry": 0.21, "isotope": "17O", "quadrupole_coupling_size_MHz": 5.87, "highest_NQR_line_MHz": 1.75}}}, "structure": {"cell": {"a": 5.342, "b": 5.672, "c": 9.393, "beta": 124.1}, "sites": [["Bi", "4e", 0.2202, 0.0576, 0.7353], ["Mg", "2a", 0, 0, 0], ["Ni", "2d", 0.5, 0, 0.5], ["O", "4e", 0.1272, 0.1797, 0.4527], ["O", "4e", 0.2372, 0.6944, 0.4229], ["O", "4e", 0.3844, 0.061, 0.2537]], "relaxed_in": "r²SCAN+U (U = 2.4 eV on Ni)", "starting_structure": "a calculated one from the Alexandria database"}, "ground_state": {"method": "r²SCAN+U", "program": "our DFT code", "energy_above_hull_meV_per_atom": 78, "magnetic_order": "antiferromagnetic"}, "notes_on_the_results": {"notes": ["By Löwdin's projections, Bi's p orbital along the axis of Vzz holds 0.57 electrons, and the two across it 0.56 each on average. These counts move charge from anions to cations, so they compare only between sites with like neighbours, and to about 0.03 electron. In our tests an imbalance of under 0.2 electron followed the gradient poorly.", "At Mg, Ni, O1, O2 and O3, a coarser mesh of k-points may change the gradient by up to a quarter, or by 0.04 × 10²¹ V/m² where it is small.", "The remaining notes are on the crystal's structure and ground state.", "The electrons with a U may settle in several states, and this is the lowest that a search found in this cell.", "The crystal comes out as a metal with its U, which suits insulators: a U favours moments, and an order of charges or orbitals that would open a gap can be missed."]}, "run_times": {"this_property": ["Our DFT code, r²SCAN+U single point with electric field gradients (20 atoms, 768 k-points, spin-polarised, 800 eV cutoff): 6.6 min on 32 vCPUs (AMD EPYC).", "Our DFT code, r²SCAN+U single point with electric field gradients (20 atoms, 378 k-points, spin-polarised, 800 eV cutoff): 6.1 min on 16 vCPUs (AMD EPYC).", "Our DFT code, r²SCAN+U single point (20 atoms, 378 k-points, spin-polarised): 2.8 min on 16 vCPUs (AMD EPYC).", "Together these used 5.9 vCPU-hours."]}}